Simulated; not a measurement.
{"formula": "InGeSe", "space_group": "R-3m", "property": "band gap", "method": {"name": "HSE06, without phonons or spin–orbit coupling, but for the values that name the coupling", "program": "dft"}, "notes": ["Coordinates of k are in the reciprocal axes of the conventional cell."], "values": {"band_gap_eV": 0.75, "gap_type": "direct", "valence_top_at": "zone-boundary point k = (0, 0, 1.5)", "conduction_bottom_at": "zone-boundary point k = (0, 0, 1.5)", "least_direct_gap_eV": 0.75, "band_gap_with_spin_orbit_eV": 0.73}, "structure": {"cell": {"a": 4.016, "c": 35.148}, "sites": [["In", "6c", 0, 0, 0.2529], ["Ge", "6c", 0, 0, 0.1784], ["Se", "6c", 0, 0, 0.378]], "relaxed_in": "r²SCAN+rVV10", "starting_structure": "a calculated one from the Alexandria database"}, "ground_state": {"method": "r²SCAN+rVV10", "program": "dft", "energy_above_hull_meV_per_atom": 6, "band_gap_eV": 0.4, "magnetic_order": "none"}, "notes_on_the_results": {"notes": ["The gap with spin–orbit coupling is HSE06's, less the 0.02 eV that the coupling takes from the gap in r²SCAN on this structure."], "on_the_method": {"known_error": "In our tests on 27 semiconductors to which it gave under 1 eV, HSE06 missed the measured gap by 0.2 eV on average."}}, "run_times": {"this_property": ["HSE06 single point (6 atoms, 98 k-points): 24 s on 16 vCPUs (Intel Xeon).", "r²SCAN single point, 2 runs (6 atoms): 3 s (100 k-points) and 7 s (338 k-points) on 4 vCPUs (AMD EPYC).", "r²SCAN single point with band energies, 2 runs (6 atoms, 169 k-points): 4 s (bands at 3 k-points) and 10 s (bands at 88 k-points) on 4 vCPUs (AMD EPYC).", "r²SCAN+SOC single point with band energies (6 atoms, 98 k-points, with a search for the band edges): 40 s on 16 vCPUs (AMD EPYC).", "Together these used 19 vCPU-minutes.", "Of these, the runs added for a study of the band edges with spin–orbit coupling used 12 vCPU-minutes."]}}